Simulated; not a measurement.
{"material": "amorphous In₄₆Sn₂₄Zn₂₀Ga₁₀ oxide", "nominal_atomic_percent": {"Ga": 3.97, "In": 18.25, "O": 60.32, "Sn": 9.52, "Zn": 7.94}, "how_its_cells_were_made": "The learned potential PET-MAD-S 1.6 cooled 6 melts of about 99 atoms (starting temperature 3500 to 4000 K) at 78 to 87 K/ps, with its pressure corrected to DFT's, to 45% of their starting temperature, and then to 300 K in a few ps. VASP, in r²SCAN+rVV10 without spin, then relaxed each glass's atoms and volume at 0 K. Springs kept the hot anions from pairing. So fast a quench leaves more disorder than a real glass has, and the composition may really crystallise or unmix.", "cell": "Number 3 of 6. One cell's values scatter about the glass's.", "atoms_in_the_cell": {"Ga": 4, "In": 18, "O": 59, "Sn": 9, "Zn": 8}, "structure": {"method": "A learned potential's quench, last relaxed in r²SCAN+rVV10 by our DFT code.", "cubic_cell_side_angstrom": 10.776, "positions_angstrom": {"Ga": [[7.58, 8.3, 10.06], [8.8, 4.71, 7.52], [10.08, 3.41, 10.19], [1.45, 6.63, 4.02]], "In": [[9.03, 10.61, 7.72], [9.52, 8.0, 1.85], [7.36, 7.6, 6.88], [6.55, 10.77, 1.31], [2.24, 7.9, 8.6], [0.55, 4.2, 2.3], [3.98, 2.33, 0.38], [7.71, 5.1, 1.38], [3.95, 2.2, 7.9], [2.35, 5.56, 10.72], [10.56, 7.47, 6.52], [2.23, 5.04, 7.03], [1.29, 0.59, 8.98], [7.09, 2.5, 9.41], [4.63, 9.96, 9.22], [4.39, 5.26, 2.57], [6.8, 7.52, 3.62], [5.93, 10.64, 6.22]], "O": [[2.32, 10.24, 2.17], [5.74, 8.42, 10.2], [7.54, 9.12, 8.37], [0.39, 9.84, 4.37], [5.03, 0.9, 4.73], [5.0, 0.5, 10.77], [0.0, 9.47, 1.05], [3.32, 9.31, 4.93], [7.89, 0.44, 5.86], [6.82, 3.26, 5.02], [0.9, 6.37, 7.9], [1.71, 3.34, 6.05], [1.09, 7.25, 10.35], [5.33, 9.41, 2.53], [4.26, 4.04, 6.94], [9.32, 4.01, 2.78], [1.53, 2.47, 2.65], [10.17, 4.36, 8.66], [4.35, 1.54, 2.34], [9.36, 3.87, 5.95], [9.12, 8.96, 6.19], [4.01, 8.64, 7.67], [3.29, 5.81, 8.87], [0.83, 7.5, 2.51], [7.79, 1.01, 10.69], [5.55, 0.77, 7.99], [6.08, 8.7, 5.53], [3.26, 7.2, 1.2], [7.22, 1.18, 2.93], [6.98, 4.31, 7.64], [10.29, 10.07, 9.26], [5.45, 6.44, 7.04], [2.54, 9.57, 9.99], [8.31, 3.8, 10.65], [8.96, 6.56, 7.7], [9.89, 0.84, 2.02], [8.7, 6.9, 10.66], [6.15, 3.87, 2.12], [2.33, 0.93, 4.48], [4.96, 6.47, 4.36], [2.14, 5.09, 3.31], [8.31, 9.06, 3.37], [10.01, 1.42, 4.44], [2.63, 2.14, 9.54], [7.45, 6.11, 5.24], [3.46, 4.24, 1.0], [0.21, 0.75, 6.96], [8.52, 6.46, 2.76], [4.4, 3.83, 4.23], [10.72, 1.71, 10.3], [5.19, 3.26, 9.55], [1.17, 8.93, 7.09], [6.02, 6.53, 1.84], [0.43, 4.64, 0.32], [2.86, 0.44, 7.45], [10.64, 6.28, 4.87], [8.13, 9.39, 0.71], [8.49, 1.86, 8.04], [2.51, 6.7, 5.63]], "Sn": [[5.76, 2.45, 3.5], [0.82, 0.65, 3.05], [3.9, 10.61, 3.41], [1.79, 8.6, 1.0], [4.24, 7.73, 5.86], [9.57, 0.12, 0.18], [1.75, 10.43, 5.96], [5.8, 4.85, 5.73], [9.18, 10.28, 4.62]], "Zn": [[10.76, 2.5, 6.08], [2.58, 3.09, 4.32], [5.09, 5.01, 8.57], [5.0, 7.99, 1.1], [10.24, 6.27, 9.5], [7.99, 2.41, 6.25], [8.84, 2.2, 2.95], [9.06, 5.21, 4.4]]}}, "density": {"method": "The volume that VASP's r²SCAN+rVV10 gave after the learned potential's quench.", "known_error": "It was 4% from the measured density (root mean square) in 45 oxide glasses and dense films.", "g_per_cm3": 6.48}, "thermal_conductivity": {"method": "Calculated by the harmonic theory of Allen and Feldman, in r²SCAN+rVV10 without spin, by our plane-wave PAW DFT code. That relaxed the cell's atoms again at its volume, to 0.003 eV/Å, and found its force constants by perturbation theory, at 500 eV and Γ. They were interpolated to 4×4×4 wavevectors, with the long-ranged forces of the Born charges. A mode's diffusivity sums its couplings to the others by the heat flux, and we gave that sum's delta function a Gaussian's standard deviation of 1 meV, which is four spacings of the lower half of the modes. The modes have Bose–Einstein statistics, and the structure is frozen at every temperature. Anharmonicity, the long free paths of sound waves, any electrons' heat and a film's interfaces are left out.", "known_error": "It usually reads low, and it failed its check on films. For about 55 bulk oxide glasses at room temperature, it gave a median 0.8 of the measured value, and 0.65 to 1.1 for eight in ten. About a quarter of those were measured as diffusivities, which we multiplied by our own heat capacities. For 19 oxide and nitride films the median was 0.8 too, but that range was 0.5 to 1.6, and it predicted the changes between one laboratory's films no better than assuming none. In–Zn and In–Ga–Zn oxides read 0.45 to 0.75, and no oxide of Hf or Zr could be checked. Other temperatures are nearly unchecked, and the cold values can be much lower still, as Si₃N₄'s was at 100 K.", "at_300_k_w_per_m_k": 0.782, "along_x_y_and_z_at_300_k_w_per_m_k": [0.801, 0.79, 0.756], "by_temperature_w_per_m_k": {"100 K": 0.447, "150 K": 0.582, "200 K": 0.675, "250 K": 0.738, "300 K": 0.782, "400 K": 0.836, "500 K": 0.864, "600 K": 0.881}}, "dielectric_response": {"method": "Perturbation theory in r²SCAN+rVV10 by our DFT code, on a shifted 2×2×2 mesh, with the ions' part from the harmonic modes at Γ. One soft mode can dominate that part in a cell.", "known_error": "These weren't themselves checked against measurements. In 356 oxide cells both constants were a median 2% above those of a method in VASP, whose static constant erred by about 25% against measured oxides. That one was 1.6 to 1.8 times too high for five of nine films with much La or Zr, and only 0.4 to 0.6 of the four highest measured constants, those of Nb₂O₅, SrTa₂O₆, LaLuO₃ and a bismuth borate.", "electronic_dielectric_constant": 4.34, "static_dielectric_constant": 14.2, "mean_born_charges_e": {"Ga": 2.83, "In": 3.26, "O": -2.1, "Sn": 4.05, "Zn": 2.2}}, "run_times": ["r²SCAN+rVV10 relaxation, perturbation theory with a field and Allen–Feldman sums in our DFT code (98 atoms): 675 s on 16 vCPUs (AMD EPYC)."]}